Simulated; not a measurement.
{"formula": "Ca2PbCuF8", "space_group": "P-1", "property": "effective masses", "method": {"name": "r²SCAN without spin–orbit coupling or phonons, as the bare bands' conductivity masses, averaged over each edge's carriers at 300 K", "program": "The DFT code and BoltzTraP2 26.3.1"}, "notes": ["A carrier's mass is the harmonic mean over directions.", "The distance to the next band is the least at one k-point, among the states within 0.1 eV of the edge.", "A density-of-states mass is that of one band with both spins which would hold as many carriers.", "Spin–orbit coupling on its heavy atoms can change the masses markedly.", "The moments are held in their order, which a real crystal may have lost at 300 K. Another order, even of nearly the same energy, can halve or double a heavy mass.", "Values are capped at 50 mₑ. A heavier mass is only rough, and the interpolation's noise can make it far too light.", "Coordinates of k are in the reciprocal axes of the conventional cell.", "The remaining notes are on the crystal's structure and ground state.", "r²SCAN can choose the wrong magnetic order, or give one to a crystal that really has none."], "caution": "Some of these results are doubtful; see the notes after them.", "structure": {"cell": {"a": 3.985, "b": 5.534, "c": 7.78, "alpha": 84.56, "beta": 88.69, "gamma": 84.61}, "sites": [["Ca", "2i", 0.4879, 0.4802, 0.2608], ["Pb", "1a", 0, 0, 0], ["Cu", "1b", 0, 0, 0.5], ["F", "2i", 0.0371, 0.3269, 0.7576], ["F", "2i", 0.0647, 0.1835, 0.288], ["F", "2i", 0.3928, 0.764, 0.4801], ["F", "2i", 0.5097, 0.7304, 0.9831]], "relaxed_in": "r²SCAN", "starting_structure": "a calculated one from the Alexandria database"}, "values": {"electron_mass_mₑ": 17, "electron_masses_by_direction_mₑ": {"at 8° from [1−10]": 9.8, "at 6° from the normal to the ab plane": 16, "at 13° from [110]": "over 50"}, "electron_density_of_states_mass_mₑ": 9.3, "effective_density_of_conduction_states_at_300_K_per_cm3": 7.1e+20, "conduction_bottom_at": "zone-boundary point k = (0, 0, 0.5)", "distance_to_the_next_conduction_band_of_its_spin_eV": 3.14, "distance_to_the_conduction_bottom_of_the_other_spin_eV": 3.08, "hole_mass_mₑ": 3.1, "hole_masses_by_direction_mₑ": {"at 7° from b": 2.1, "at 12° from the normal to the bc plane": 3.5, "at 11° from c": 4.4}, "hole_density_of_states_mass_mₑ": 2.6, "effective_density_of_valence_states_at_300_K_per_cm3": 1e+20, "valence_top_at": "zone-boundary point k = (0.5, 0.5, 0)", "distance_to_the_next_valence_band_of_its_spin_eV": 0.31, "distance_to_the_valence_top_of_the_other_spin_eV": 0.01}, "ground_state": {"method": "r²SCAN", "program": "dft", "energy_above_hull_meV_per_atom": 64, "magnetic_order": "ferromagnetic", "kind_of_order_is_decided_in_this_method": false}, "notes_on_the_results": {"notes": ["Electrons, whose edge lies at the zone-boundary point k = (0, 0, 0.5): 9.83 mₑ at 8° from [1−10], 16.2 at 6° from the normal to the ab plane and 82 at 13° from [110], with a harmonic mean of 17.1. Their density-of-states mass, that of one band with both spins which would hold as many carriers as all their valleys do, is 9.30 mₑ. At the edge's own wavevector, the next band of its spin lies 3.14 eV higher. Among the states within 0.1 eV of the edge, that vertical distance is no smaller. The other spin's edge lies about 3.08 eV higher.", "The gap of these bands, 1.91 eV, is well under HSE06's, 3.94, but HSE06 can overstate the gaps of such compounds, so either may be the nearer.", "The remaining notes are on the crystal's structure and ground state.", "The magnetic order is undecided, since the lowest states are too close to rank with confidence.", "The gap depends on the order: in r²SCAN and on the same k-points, another state, with opposed spins and no net moment, has a gap that is 0.05 eV wider.", "Without a U, the gap in r²SCAN of a compound with moments on an open d shell can be several times too narrow."], "on_the_method": {"known_error": "We have no test on magnets or on bands as narrow as its electrons' and holes', whose masses depend strongly on the functional, and whose real carriers often hop as small polarons."}}, "run_times": {"this_property": ["r²SCAN single point with band energies, 4 runs (12 atoms, 240 k-points, spin-polarised): from 15 s (bands at 295 k-points) to 23 s (bands at 320 k-points) on 16 vCPUs (AMD EPYC), summing to 70 s.", "BoltzTraP2, band interpolation and Boltzmann transport (12 atoms, 4 bands, 421 irreducible k-points): 4 s on 4 vCPUs (AMD EPYC).", "Together these used 19 vCPU-minutes."]}}